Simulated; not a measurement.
{"formula": "EuAuSb", "space_group": "P6_3/mmc", "property": "optical response and colour of a metal", "method": {"name": "r²SCAN+rVV10", "program": "dft", "known_error": "In our tests on 21 metals, its reflectance near 633 nm missed the measured one by 4 percentage points in the median, but by 19 to 28 in copper, TiN and AuAl₂, and in an earlier test by 38 in VN."}, "notes": ["The spectrum is that of independent particles, without local fields or spin–orbit coupling. The free electrons' damping isn't calculated, but taken as 0.1 eV. The transitions between bands are smeared by 0.1 eV, and their lifetimes, which would smooth peaks and dips, are left out.", "A reflectance is a flat surface's at normal incidence, and the colour is that of its mirror reflection in daylight. They and ε are means over polarisations. The film is free-standing and has that mean ε, and the sunlight is AM1.5G. The sphere is far smaller than the wavelength, and a value for a range is a mean over photon energy.", "The lowest plasmon is taken as the first energy at which ε₁ rises through zero with an ε₂ under 2, or under 5 if that zero is sharp. The strongest peak of energy loss can lie far higher. Over 8 eV ε₁ often grazes zero, so the plasmon can be many eV wide, and another zero could have counted. Its energy hasn't been tested against measurement.", "The remaining notes are on the crystal's structure and ground state.", "r²SCAN can make the volume of a compound of divalent Eu 5% too small."], "caution": "The crystal's structure or ground state is in some doubt; see the notes after the results.", "structure": {"cell": {"a": 4.681, "c": 8.296}, "sites": [["Eu", "2a", 0, 0, 0], ["Au", "2c", "1/3", "2/3", 0.25], ["Sb", "2d", "1/3", "2/3", 0.75]], "relaxed_in": "r²SCAN+rVV10", "starting_structure": "a measured one from the Crystallography Open Database"}, "values": {"unscreened_plasma_energy_of_free_electrons_eV": 1.58, "least_unscreened_plasma_energy_over_polarisations_eV": 0.71, "polarisation_of_plasmon_and_onset": "across c", "lowest_plasmon_eV": 12.22, "interband_onset_eV": null, "reflectance_percent": {"450 nm": 49, "550 nm": 52, "633 nm": 50, "650 nm": 49}, "permittivity_at_633_nm": {"ε1": 17, "ε2": 22}, "interband_ε2": {"0.5 eV": 24, "0.75 eV": 20, "1 eV": 12, "1.25 eV": 8.2, "1.5 eV": 8.0, "2 eV": 23, "3 eV": 11, "5 eV": 8.1}, "colour_CIELAB": {"L*": 77, "a*": -2, "b*": 3, "C*": 4}, "sunlight_absorbed_by_an_opaque_piece_percent": 55, "daylight_through_a_10_nm_film_percent": 20, "width_of_hyperbolic_range_eV": 0.0, "absorption_of_a_small_sphere_in_water_um2_per_um3": {"400 to 700 nm": 14, "700 to 1350 nm": 3.5}, "mean_interband_ε2_from_800_to_2500_nm": 14}, "ground_state": {"method": "r²SCAN+rVV10", "program": "dft", "energy_above_hull_meV_per_atom": 0, "magnetic_order": "ferromagnetic"}, "notes_on_the_results": {"notes": ["The free electrons' plasma energy is 1.58 eV (1.9 across c and 0.7 along c). The plasmon is given for light polarised across c, where the crystal conducts best. That polarisation's ε₁ first rises through zero at 0.27 eV, but with an ε₂ of 42 that is too damped to count as a plasmon. The lowest zero that is sharp, or has little loss, is the plasmon at 12.22 eV.", "Up to 8 eV, the mean ε₂ of the transitions between bands has local peaks of 25 at 0.6 eV and 23 at 2.1 eV. For light polarised across c, the ε₂ of the transitions between bands is already over 1 at 0.3 eV, the lowest energy that is looked at, so no onset is given. A clear window, in which it stays under 1 just above the plasmon, is looked for only where the plasmon lies under 5 eV.", "At 633 nm, depending on the polarisation, it reflects 49% across c and 53% along c, a contrast of 4 points.", "The absorption of a small sphere of it in water has no strong, clear peak between 0.5 and 5 eV, but rises to 54 μm² per μm³ by 5 eV. The sphere's plasmon needs ε₁ near −3.5 and a small ε₂.", "From 4.37 eV to 7.39 eV, ε₁ is negative for one polarisation and positive for another, and that is the widest of several such stretches. But to count as hyperbolic it has to be larger in size than ε₂ in both, and no such range is 0.05 eV wide. Within that stretch it comes nearest at 6.32 eV, where ε is −2.2 + 4.4i across c and 2.2 + 4.4i along c.", "r²SCAN+rVV10 puts the filled d bands of Au too high, so any transitions from them begin too low, in a true metal by some tenths of an eV. These are the figures of the magnetic order that is given, and can change much with that order. The plasma energy and colour can be far off if the moments are false. r²SCAN+rVV10 misplaces the f levels of Eu, so the transitions from or to them are unreliable.", "The remaining notes are on the crystal's structure and ground state.", "r²SCAN puts europium's filled 4f states too high, which often closes a gap, and then makes its magnetic order unreliable. In that functional the crystal's electrons nearly fill whole bands, so the real one may well be a semiconductor.", "Spin–orbit coupling takes the ground state's density of states at the Fermi level from 0.14 to 0.23 per eV per atom.", "r²SCAN+rVV10 can choose the wrong magnetic order in a metal."]}, "run_times": {"this_property": ["r²SCAN+rVV10 single point with independent-particle optics (6 atoms, 648 k-points, 68 empty bands, spin-polarised): 52 min on 4 vCPUs (AMD EPYC)."]}}